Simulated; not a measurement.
{"formula": "La2MgIr4Sb3", "space_group": "P-4m2", "property": "orbital make-up of the electronic states", "method": {"name": "r²SCAN, with Löwdin's projections of the states", "program": "our DFT code", "known_error": "In our tests on 61 crystals, our DFT code and VASP agreed within 0.05 eV on a centre and 1 point on a share nine times in ten, but another choice of orbitals often changes a share by 10 to 60% of itself, and typically moves a centre by 0.1 eV, or by 0.3 for an early metal's d and 0.7 for a metal's p."}, "notes": ["Our DFT code projects the states on free atoms' orbitals, made orthogonal by Löwdin's method, and our own script averages over energy, so counts and shares are approximate.", "A shell's centre is the mean energy of the middle 80% of its filled states, over all its element's atoms, and its marks are the means around their 10% and 90% points. Its count includes its share of the bonds, so a formally empty shell has one too.", "Energies are from the Fermi level, and states are counted down to −12 eV, or −17 for La 5d, Sb 5s and Sb 5p. A shell may have gaps between its marks, so its centre is a mean and needn't be a level. Weight in a distant band can pull a mark far out, and the centre too.", "Densities of states are of both spins, and are converged to about 5%, except beside narrow peaks and in dips. Those at the Fermi level are averaged over about 0.1 eV, so beside a steep edge they take in its tail.", "The rest of the states lies in shells that aren't named, such as most elements' outer s, or in no orbital, as between the atoms. Most metals' empty p shells aren't projected on, so their neighbours' counts and shares take in part of that weight.", "The d shell of La is wide enough to take in part of the neighbours' states, so its weight in the filled states and at the Fermi level can be too high.", "The f shell of La is empty in the free atom, so its count is mixed in from other states, and its weight in the filled states and at the Fermi level depends much on the projection.", "These states are calculated without spin–orbit coupling, which would split Ir 5d and Sb 5p."], "structure": {"cell": {"a": 4.346, "c": 11.242}, "sites": [["La", "2g", 0, 0.5, 0.246], ["Mg", "1a", 0, 0, 0], ["Ir", "1c", 0.5, 0.5, 0.5], ["Ir", "1d", 0, 0, 0.5], ["Ir", "2g", 0, 0.5, 0.8616], ["Sb", "1b", 0.5, 0.5, 0], ["Sb", "2g", 0, 0.5, 0.6334]], "relaxed_in": "r²SCAN", "starting_structure": "a calculated one from the Alexandria database"}, "values": {"filled_shells": {"La 5d": {"electrons_per_atom": 2.2, "centre_eV": -2.79, "lower_mark_eV": -7.6, "upper_mark_eV": -0.5}, "La 4f": {"electrons_per_atom": 0.2, "centre_eV": -1.92, "lower_mark_eV": -4.7, "upper_mark_eV": -0.3}, "Ir 5d": {"electrons_per_atom": 8.3, "centre_eV": -2.89, "lower_mark_eV": -5.1, "upper_mark_eV": -1.3}, "Sb 5s": {"electrons_per_atom": 1.5, "centre_eV": -10.68, "lower_mark_eV": -11.5, "upper_mark_eV": -6.0}, "Sb 5p": {"electrons_per_atom": 3.4, "centre_eV": -4.43, "lower_mark_eV": -6.3, "upper_mark_eV": -1.1}}, "states_at_the_fermi_level_per_eV_per_atom": 0.41, "mean_states_per_eV_per_atom_in_ranges_from_the_fermi_level": {"−1.5 to 0 eV": 0.5, "−0.3 to 0 eV": 0.34, "0 to 0.3 eV": 0.55, "0 to 1.5 eV": 0.49}, "shares_at_the_fermi_level_percent": {"Ir 5d": 31, "La 5d": 28, "Sb 5p": 16, "La 4f": 5, "Sb 5s": 2, "the rest": 18}, "states_at_the_fermi_level_per_eV_per_atom_of_its_element": {"La 5d": 0.57, "La 4f": 0.092, "Ir 5d": 0.32, "Sb 5s": 0.03, "Sb 5p": 0.22}}, "ground_state": {"method": "r²SCAN", "program": "our DFT code", "energy_above_hull_meV_per_atom": 39, "magnetic_order": "none"}, "notes_on_the_results": {"notes": ["Within 1.5 eV of the Fermi level the density of states, per eV and atom and averaged over about 0.1 eV, is highest (0.99) at +0.45 eV. It stays above half of that from +0.08 to +0.68 eV. Within 1.5 eV of the Fermi level it is lowest (0.29) at +1.00 eV."]}, "run_times": {"this_property": ["Our DFT code, r²SCAN single point with density of states (10 atoms, 256 k-points, 1,350-point k-mesh for the density of states): 34 s on 16 vCPUs (AMD EPYC)."]}}